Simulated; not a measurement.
{"formula": "TlTiO(PO4)", "space_group": "Pna2_1", "property": "refractive index and optical absorption", "method": {"name": "r²SCAN by independent particles, moved to HSE06's gap, without excitons, local fields, phonons or spin–orbit coupling", "program": "dft", "known_error": "In our tests on 54 crystals with direct gaps over 1.2 eV, it missed the refractive index measured below the gap by 3% on average, while Abbe numbers were about a quarter too high, and absorption near the edge was often only half the measured."}, "notes": ["If p, d or f levels of Tl form a band edge, spin–orbit coupling mixes them, which can brighten a weak or forbidden transition, though not one that parity forbids.", "The onsets share the error of HSE06's gap. In our tests on 25 oxides of early transition metals to which it gave 2 to 4 eV, HSE06 missed the measured gap, mostly an edge of absorption, by 0.4 eV on average, and was usually too wide.", "The remaining notes are on the crystal's structure and ground state.", "In a wide-gap oxide of Ti, V, Nb, Ta, Mo or W, the gap in r²SCAN is typically 0 to 15% below the measured edge of absorption, by our tests."], "structure": {"cell": {"a": 12.955, "b": 6.502, "c": 10.562}, "sites": [["Tl", "4a", 0.1026, 0.1925, 0], ["Tl", "4a", 0.1171, 0.788, 0.2446], ["Ti", "4a", 0.1298, 0.4997, 0.5689], ["Ti", "4a", 0.2448, 0.7643, 0.8199], ["P", "4a", 0.0016, 0.3369, 0.3135], ["P", "4a", 0.1815, 0.005, 0.5618], ["O", "4a", 0.0123, 0.5404, 0.6891], ["O", "4a", 0.0139, 0.4852, 0.425], ["O", "4a", 0.0937, 0.8026, 0.8343], ["O", "4a", 0.0999, 0.2056, 0.2969], ["O", "4a", 0.1146, 0.195, 0.5884], ["O", "4a", 0.1158, 0.8146, 0.5317], ["O", "4a", 0.2228, 0.4635, 0.4332], ["O", "4a", 0.2222, 0.5505, 0.6878], ["O", "4a", 0.2488, 0.4626, 0.1775], ["O", "4a", 0.2457, 0.5456, 0.9482]], "relaxed_in": "r²SCAN", "starting_structure": "a measured one from the Crystallography Open Database"}, "values": {"refractive_index_at_long_wavelengths": 2.02, "electronic_permittivity": 4.09, "refractive_index_at_589_nm": 2.09, "refractive_index_at_589_nm_by_polarisation": {"along a": 2.06, "along b": 2.07, "along c": 2.13}, "birefringence_at_long_wavelengths": 0.053, "birefringence_at_589_nm": 0.064, "abbe_number": 21, "onset_of_direct_absorption_at_1_per_μm_eV": 4.09, "onset_above_band_gap_eV": 0.14, "onset_of_direct_absorption_at_10_per_μm_eV": 4.23, "direct_absorption_at_589_nm_per_μm": 0, "efficiency_of_an_ideal_solar_cell_0.5_μm_thick_by_direct_absorption_percent": 0.0}, "ground_state": {"method": "r²SCAN", "program": "dft", "energy_above_hull_meV_per_atom": 0, "magnetic_order": "none"}, "notes_on_the_results": {"notes": ["Every transition is moved up by 0.91 eV, which makes the least direct gap 3.95 eV, as in HSE06. That is also its band gap, to within 0.02 eV.", "The transition across r²SCAN's least direct gap, at Γ, is weak: its Kane energy 2|p|²/m is 0.03 eV, as a mean over polarisations (0.00 along a, 0.00 along b and 0.09 along c). The first transition at that point whose mean Kane energy is 1 eV or more lies 0.92 eV higher.", "The polarisations' onsets lie close together: their spread, from where one reaches 1 per μm to where all do, is 0.05 eV.", "Up to 11 eV, the mean ε₂, smoothed by 0.1 eV, has peaks of 4.2 at 5.3 eV, 4.0 at 6.1 eV and 4.4 at 8.2 eV."]}, "run_times": {"this_property": ["HSE06 single point with band energies (64 atoms, 8 k-points, bands at 6 k-points): 1.7 min on 32 vCPUs (Intel Xeon).", "r²SCAN single point with independent-particle optics (64 atoms, 24 k-points, 12-point k-mesh for the optics, 470 bands, k·p interpolation between the k-points): 2.6 min on 16 vCPUs (Intel Xeon).", "r²SCAN single point with independent-particle optics (64 atoms, 24 k-points, 1 k-point for the optics, 139 empty bands): 65 s on 16 vCPUs (AMD EPYC).", "Together these used 1.9 vCPU-hours."]}}